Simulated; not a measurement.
{"material": "amorphous Al₅₃B₄₀Si₇ oxide", "family": "silicate glasses and oxynitrides", "design": {"base": "Al", "second": "B", "second_percent": 40, "third": "Si", "third_percent": 7, "fourth": null, "fourth_percent": 0, "nitrogen": 0}, "nominal_atomic_percent": {"Al": 20.91, "B": 15.78, "O": 60.55, "Si": 2.76}, "method": "One cell of this glass, which learned potentials quenched from the melt and DFT then relaxed. One cell's values scatter about the glass's. Springs kept the hot anions from pairing. So fast a quench leaves more disorder than a real glass has, and the composition may really crystallise or unmix. VASP then calculated the cells in r²SCAN+rVV10 at one k-point, without spin. A learned potential proposes how the ions follow a strain or a field, and directions in which it slides are pinned. That can leave one cell's modulus a fifth too high. The moduli are Voigt's averages, an upper bound. Neighbours are counted within 1.32 times the cation's usual distance to its three nearest anions, and their means are over the cations. The mean bond length averages each kind of bond's median. The formation energy is from the elements' crystals and molecules, with no correction. The electrons' responses are plain r²SCAN's. The spectrum is of independent electrons on a finer mesh, with the empty bands raised by HSE06's shift. Tauc's line is fitted where α is 30,000 to 200,000 per cm, and no gap is given where it ends well below the cells' lowest transitions. The index is at 633 nm, from ε∞ in a finite field, with that spectrum's dispersion.", "check_against_measurements": {"summary": "Against measurements on dense films and bulk glasses of oxides and oxynitrides, this method's mean error, and its root-mean-square error in a change, were: density 1% low and 5% (45 cases); Young's modulus 18% low and 21% (29 cases); index 1% high and 3% (34 cases); dielectric constant κ 3% low and 37% (76 cases); Tauc gap 13% low and 23% (31 cases, and 1 with no value). Over amorphous materials of all sorts, they were 1% high and 2% for 50 bond lengths, and 1% high and 13% for 53 coordination numbers. No formation energy or thermal conductivity was compared.", "properties": {"density": {"bar": "met", "least_change_taken_as_resolved": "12%"}, "Young's modulus": {"bar": "missed, with an error in a change of 21% (23% among films), against a bar of 11% and 64% for predicting no change", "least_change_taken_as_resolved": "26%"}, "refractive index": {"bar": "missed, with an error in a change of 4.1% among films, against a bar of 3.5% and 19% for predicting no change", "least_change_taken_as_resolved": "7%"}, "dielectric constant κ": {"bar": "missed, with an error in a change of 37% (45% among films), against a bar of 15% and 90% for predicting no change", "least_change_taken_as_resolved": "57%"}, "Tauc gap": {"bar": "missed, with an error in a change of 23%, against a bar of 9% and 39% for predicting no change", "least_change_taken_as_resolved": "26%"}, "mean bond length": {"bar": "missed, with an error in a change of 2.7% among films, against a bar of 2% and 22% for predicting no change", "least_change_taken_as_resolved": "4%"}, "mean coordination number": {"bar": "missed, with an error in a change of 13% (15% among films), against a bar of 10% and 69% for predicting no change", "least_change_taken_as_resolved": "17%"}}}, "atoms_in_the_cell": {"Al": 22, "B": 16, "O": 61, "Si": 2}, "density_g_per_cm3": 2.671, "youngs_modulus_gpa": 94.089, "mean_coordination": 4.0, "mean_bond_length_angstrom": 1.67, "formation_energy_ev_per_atom": -2.891, "static_dielectric_constant": 6.395, "refractive_index": 1.596, "tauc_gap_ev": 6.589, "bulk_modulus_gpa": 75.903, "shear_modulus_gpa": 36.373, "electronic_dielectric_constant": 2.515, "hse06_gap_between_levels_at_gamma_ev": 6.192, "failures": [], "structure_from_the_learned_potential": {"cubic_cell_side_angstrom": 10.404, "positions_angstrom": {"Al": [[6.958, 6.026, 1.068], [7.579, 1.369, 4.836], [7.292, 4.386, 3.746], [2.942, 7.28, 8.579], [5.513, 0.224, 6.259], [7.627, 6.381, 6.425], [2.131, 5.476, 0.999], [0.216, 2.862, 10.337], [4.056, 4.38, 4.509], [10.008, 5.188, 5.141], [3.71, 7.807, 5.368], [6.584, 1.719, 8.146], [1.39, 0.502, 9.462], [5.838, 9.074, 9.137], [9.967, 6.655, 8.017], [5.843, 6.259, 8.964], [10.212, 2.121, 3.17], [9.509, 4.871, 1.349], [10.054, 8.207, 5.246], [1.211, 7.047, 3.023], [2.601, 9.704, 1.851], [5.53, 2.235, 2.622]], "B": [[2.946, 1.724, 3.458], [6.399, 8.78, 5.207], [1.443, 3.666, 4.06], [4.781, 2.534, 9.297], [10.361, 9.515, 2.868], [9.197, 7.773, 0.08], [1.44, 5.02, 7.482], [4.774, 5.771, 6.879], [4.07, 3.639, 0.937], [5.722, 6.464, 3.368], [2.224, 3.548, 9.208], [4.075, 7.557, 0.314], [3.539, 7.528, 2.884], [1.708, 9.143, 7.023], [4.357, 2.46, 6.58], [6.56, 0.238, 1.106]], "O": [[5.605, 5.114, 3.807], [10.089, 1.008, 10.092], [10.213, 3.062, 1.648], [0.842, 9.16, 6.017], [9.191, 1.594, 4.415], [7.934, 4.691, 2.12], [2.329, 4.559, 4.403], [3.773, 3.285, 9.926], [6.816, 10.072, 4.901], [9.255, 7.3, 6.53], [4.226, 6.066, 8.136], [7.843, 2.911, 8.36], [0.989, 8.761, 2.323], [6.85, 5.021, 9.823], [8.224, 5.127, 5.101], [4.715, 7.323, 3.687], [7.84, 0.882, 1.138], [5.676, 0.637, 2.045], [0.425, 4.783, 6.627], [5.307, 3.463, 1.407], [1.563, 9.82, 8.171], [4.157, 8.406, 9.506], [5.075, 8.911, 5.742], [8.576, 5.499, 7.956], [5.82, 1.919, 9.814], [10.19, 0.395, 2.235], [3.059, 4.117, 1.629], [0.521, 5.86, 1.764], [6.757, 1.626, 6.355], [6.679, 7.69, 8.477], [6.124, 5.565, 7.038], [7.055, 7.637, 5.271], [4.43, 3.639, 5.997], [5.289, 6.674, 0.319], [2.854, 6.758, 10.341], [4.089, 1.234, 6.077], [1.552, 2.262, 9.216], [6.39, 9.63, 0.254], [1.653, 2.315, 3.687], [9.933, 7.699, 9.372], [4.028, 2.57, 3.587], [5.982, 10.38, 7.969], [2.961, 0.463, 3.089], [9.58, 9.144, 3.859], [1.374, 6.324, 8.04], [1.462, 4.312, 10.134], [0.218, 6.703, 4.426], [2.78, 6.402, 2.479], [6.699, 6.839, 2.589], [0.09, 3.896, 4.034], [8.593, 6.657, 0.635], [2.82, 8.236, 6.961], [9.121, 9.008, 0.716], [9.342, 4.141, 10.051], [2.275, 0.087, 0.411], [6.807, 2.663, 3.785], [4.06, 6.077, 5.757], [2.344, 4.101, 7.917], [2.668, 8.129, 3.947], [4.81, 2.516, 7.924], [3.788, 8.336, 1.633]], "Si": [[9.242, 0.196, 0.833], [8.101, 4.323, 8.997]]}}, "structure_relaxed_by_dft": {"cubic_cell_side_angstrom": 10.38, "positions_angstrom": {"Al": [[6.939, 6.005, 1.067], [7.566, 1.358, 4.822], [7.277, 4.371, 3.741], [2.93, 7.265, 8.555], [5.492, 0.233, 6.233], [7.6, 6.371, 6.424], [2.124, 5.464, 0.997], [0.216, 2.856, 10.312], [4.047, 4.393, 4.494], [9.976, 5.181, 5.13], [3.7, 7.793, 5.355], [6.577, 1.709, 8.122], [1.388, 0.507, 9.439], [5.831, 9.05, 9.104], [9.947, 6.639, 7.993], [5.826, 6.231, 8.935], [10.196, 2.114, 3.166], [9.486, 4.864, 1.351], [10.03, 8.195, 5.234], [1.227, 7.025, 3.029], [2.597, 9.69, 1.855], [5.516, 2.23, 2.621]], "B": [[2.939, 1.719, 3.473], [6.378, 8.76, 5.186], [1.433, 3.667, 4.057], [4.777, 2.53, 9.284], [10.336, 9.484, 2.85], [9.184, 7.749, 0.09], [1.44, 5.006, 7.456], [4.75, 5.723, 6.856], [4.051, 3.632, 0.944], [5.732, 6.476, 3.371], [2.229, 3.541, 9.181], [4.07, 7.543, 0.312], [3.544, 7.517, 2.874], [1.706, 9.128, 7.003], [4.338, 2.473, 6.569], [6.534, 0.229, 1.104]], "O": [[5.602, 5.114, 3.804], [10.061, 1.008, 10.065], [10.19, 3.055, 1.646], [0.836, 9.164, 5.995], [9.182, 1.58, 4.419], [7.912, 4.674, 2.119], [2.32, 4.564, 4.398], [3.76, 3.282, 9.906], [6.802, 10.05, 4.876], [9.224, 7.302, 6.52], [4.205, 6.041, 8.114], [7.844, 2.887, 8.339], [0.99, 8.732, 2.3], [6.834, 4.999, 9.796], [8.197, 5.119, 5.092], [4.719, 7.335, 3.686], [7.814, 0.882, 1.146], [5.64, 0.63, 2.04], [0.41, 4.774, 6.613], [5.296, 3.459, 1.406], [1.574, 9.784, 8.166], [4.156, 8.386, 9.47], [5.053, 8.905, 5.725], [8.554, 5.484, 7.93], [5.814, 1.903, 9.798], [10.172, 0.399, 2.229], [3.034, 4.093, 1.638], [0.525, 5.844, 1.774], [6.731, 1.632, 6.328], [6.666, 7.662, 8.441], [6.108, 5.532, 7.029], [7.014, 7.603, 5.254], [4.428, 3.659, 5.989], [5.283, 6.649, 0.317], [2.845, 6.74, 10.316], [4.061, 1.245, 6.068], [1.549, 2.257, 9.185], [6.38, 9.595, 0.247], [1.646, 2.313, 3.689], [9.92, 7.669, 9.355], [4.025, 2.57, 3.594], [5.969, 10.356, 7.941], [2.954, 0.453, 3.107], [9.547, 9.101, 3.834], [1.378, 6.312, 8.016], [1.462, 4.312, 10.103], [0.228, 6.688, 4.43], [2.8, 6.376, 2.473], [6.702, 6.842, 2.577], [0.076, 3.894, 4.022], [8.578, 6.628, 0.639], [2.81, 8.209, 6.934], [9.107, 8.986, 0.725], [9.326, 4.139, 10.03], [2.272, 0.108, 0.421], [6.795, 2.652, 3.776], [4.045, 6.062, 5.731], [2.351, 4.087, 7.883], [2.651, 8.107, 3.938], [4.806, 2.52, 7.91], [3.784, 8.326, 1.622]], "Si": [[9.219, 0.199, 0.836], [8.09, 4.305, 8.972]]}}, "run_times": ["melt and quench on the learned potential PET-MAD-S 1.6, 6 runs (99 to 101 atoms): 3,081 to 4,462 s each on 4 vCPUs (AMD EPYC, Intel Xeon).", "r²SCAN+rVV10 relaxation in VASP, 6 runs (99 to 101 atoms): 193 to 344 s each on 16 vCPUs (AMD EPYC, Intel Xeon).", "r²SCAN response to a field in VASP, 4 runs (99 to 101 atoms): 423 to 827 s each on 16 vCPUs (AMD EPYC, Intel Xeon).", "r²SCAN+rVV10 force constants in VASP, 4 runs (99 to 101 atoms): 474 to 764 s each on 16 vCPUs (AMD EPYC, Intel Xeon).", "r²SCAN+rVV10 elastic constants in VASP, 5 runs (99 to 101 atoms): 482 to 695 s each on 16 vCPUs (AMD EPYC, Intel Xeon).", "HSE06 levels in VASP, 4 runs (99 to 101 atoms): 77 to 103 s each on 16 vCPUs (AMD EPYC, Intel Xeon).", "r²SCAN optical spectrum in VASP, 4 runs (99 to 101 atoms): 311 to 497 s each on 16 vCPUs (AMD EPYC, Intel Xeon).", "r²SCAN+rVV10 elastic constants in VASP, with no result: 634 s on 16 vCPUs (AMD EPYC)."]}